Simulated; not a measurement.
{"formula": "Hg3O2Cl2", "space_group": "P2_1/c", "property": "electronic permittivity and Born charges", "method": {"name": "HSE06 perturbation theory, with the ions held, on the structure from r²SCAN", "program": "dft", "known_error": "In our tests of HSE06 on 19 crystals without moments, the electronic permittivity was typically 2% from the measured one, and at worst 35% too low."}, "notes": ["The indices and the reflectance, at normal incidence, hold well below the gap and above the vibrations, and the polarisability is by Clausius and Mossotti's relation. A single permittivity is a mean over directions, and the single index and the reflectance follow from the mean electronic permittivity. The principal indices are listed lowest first, and the birefringence is their spread.", "Tensors have x along a and y in the plane of a and b, and a Born tensor is that of the atom at its site's listed position, with a row for each direction of the field. An element's sites are numbered in the structure's order.", "The structure's stability wasn't tested in HSE06.", "The values leave out spin–orbit coupling."], "caution": "Some of these results are doubtful; see the notes after them.", "values": {"electronic_permittivity": 4.88, "refractive_index": 2.21, "principal_refractive_indices": [2.155, 2.235, 2.235], "birefringence": 0.08, "reflectance_below_the_gap": 0.142, "electronic_polarisability_Å3_per_formula_unit": 18.7, "electronic_permittivity_tensor": [[4.7, 0, 0.13], [0, 4.99, 0], [0.13, 0, 4.94]], "born_charges_e": [{"site": "Hg1", "mean": 2.26, "tensor": [[3.05, 0.27, 0.57], [0.39, 1.88, -0.1], [0.55, -0.2, 1.84]]}, {"site": "Hg2", "mean": 2.67, "tensor": [[2.22, -0.16, -0.14], [-0.05, 2.95, -0.19], [-0.15, -0.2, 2.86]]}, {"site": "O", "mean": -2.22, "tensor": [[-2.46, -0.05, 0.08], [-0.2, -2.2, -0.21], [0.08, -0.17, -1.99]]}, {"site": "Cl", "mean": -1.58, "tensor": [[-1.28, 0.17, -0.22], [0.12, -1.68, 0.11], [-0.2, -0.03, -1.79]]}]}, "structure": {"cell": {"a": 6.314, "b": 6.947, "c": 6.903, "beta": 113.52}, "sites": [["Hg", "2a", 0, 0, 0], ["Hg", "4e", 0.4188, 0.1388, 0.7643], ["O", "4e", 0.3283, 0.1039, 0.0625], ["Cl", "4e", 0.2161, 0.6234, 0.9523]], "relaxed_in": "r²SCAN", "starting_structure": "a calculated one from the Materials Project"}, "ground_state": {"method": "r²SCAN", "program": "dft", "energy_above_hull_meV_per_atom": 9, "magnetic_order": "none"}, "notes_on_the_results": {"notes": ["Those differ slightly, which adds to the error of any difference between the runs, and can by itself fail a check.", "The field's first k-mesh was too coarse, so HSE06's response is from a finer one.", "Where the gap without exact exchange is narrow or closed, as it is here, HSE06's electronic permittivity can be far off.", "The remaining notes are on the crystal's structure and ground state.", "Another structure of this formula, a measured one (COD 2106236) in space group P2_1/c too but with its atoms arranged differently, lies 8 meV per atom below the crystal.", "At its size, the gap in r²SCAN is typically 20 to 40% too narrow, by our tests, and can be under half the real one."]}, "run_times": {"this_property": ["HSE06 single point (14 atoms, 36 k-points): 27 s on 16 vCPUs (Intel Xeon).", "HSE06 DFPT permittivity and Born charges with their ground state (14 atoms, 36 k-points): 16 min on 32 vCPUs (Intel Xeon).", "HSE06 DFPT permittivity and Born charges with their ground state (14 atoms, 126 k-points, further k-points of its own for the field's response): 14 min on 32 vCPUs (Intel Xeon).", "Together these used 17 vCPU-hours."]}}